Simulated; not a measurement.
{"formula": "Ca12Ag6Sn", "space_group": "Im-3", "property": "relaxed structure and formation energy", "method": {"name": "r²SCAN", "program": "dft", "known_error": "On alloys and other crystals with few anions or none in our tests, it missed measured formation enthalpies by 0.05 eV per atom and volumes by 1.5% on average. Its competing phases and elements may have used any of our builds. Put on one zero, their energies agreed within 0.13 meV per atom in nine of ten, but about one magnetic run in fifty ended in another state."}, "notes": ["A learned potential took the relaxation's first steps, and DFT finished it. No distortion of lower symmetry was looked for, except any that an order of spins or orbitals brings, so the crystal may be unstable against one.", "The values with spin–orbit coupling rest on a further run, with no atom moved. All the others leave it out.", "The hull is built from a list of measured and predicted phases of these elements, in the same method. Most of those were relaxed by a learned potential and then loosely by DFT, which in a few left the potential's cell as it was.", "In our tests the cohesive energies of 22 transition metals missed by 0.4 eV per atom on average, and a compound carries its elements' errors in proportion.", "The states at the Fermi level are averaged over about 0.1 eV.", "The formation energy is relative to fcc Ca, fcc Ag and grey Sn.", "Our list of phases has no other structure of this formula, so none was compared.", "r²SCAN puts grey tin, the reference for Sn, about 0.1 eV per atom too far below white tin, the metal (against the real difference in Mehl et al., arXiv:2010.07168). So a metal's formation energy can be about 0.1 eV too high for each Sn atom, as our fit to measured intermetallics also finds, with a wide scatter. That changes its energy above the hull only where elemental Sn is a competing phase."], "structure": {"cell": {"a": 10.485}, "sites": [["Ca", "24g", 0, 0.1823, 0.2912], ["Ag", "12e", 0.1296, 0, 0.5], ["Sn", "2a", 0, 0, 0]], "relaxed_in": "r²SCAN", "before_relaxation": {"source": "a calculated one from the Alexandria database", "space_group": "Im-3", "cell": {"a": 10.512}, "sites": [["Ca", "24g", 0, 0.1821, 0.2893], ["Ag", "12e", 0.1312, 0, 0.5], ["Sn", "2a", 0, 0, 0]]}}, "values": {"formation_energy_eV_per_atom": -0.283, "energy_above_hull_meV_per_atom": 55, "cohesive_energy_eV_per_atom": 2.68, "band_gap_eV": 0.0, "states_at_fermi_level_per_eV_per_atom": 0.74, "unenhanced_sommerfeld_coefficient_mJ_per_K2_per_mol_of_atoms": 1.74, "density_g_per_cm3": 3.59, "volume_Å3_per_atom": 30.33, "magnetic_order": "none", "formation_energy_with_spin_orbit_eV_per_atom": -0.283, "band_gap_with_spin_orbit_eV": 0.0, "states_at_fermi_level_with_spin_orbit_per_eV_per_atom": 0.73, "dimensions_of_bonding": 3, "is_polar": false, "nearest_neighbours_Å": {"Ag–Ag": 2.72, "Ca–Ag": 2.95, "Ca–Sn": 3.6}, "neighbours": {"Ca": "4 Ag (1 at 2.95, 2 at 3.21 and 1 at 3.74 Å), 1 Sn at 3.60 Å and 5 Ca (4 at 3.78 and 1 at 3.82 Å)", "Ag": "1 Ag at 2.72 Å and 8 Ca (2 at 2.95, 4 at 3.21 and 2 at 3.74 Å)", "Sn": "12 Ca at 3.60 Å [icosahedron]"}, "lowest_mixture_of_other_formulas": [{"formula": "Ca5Ag3", "space_group": "I4/mcm", "share_of_atoms": 0.842, "formation_energy_eV_per_atom": -0.257, "structure_is_from": "the Materials Project"}, {"formula": "Ca2Sn", "space_group": "Pnma", "share_of_atoms": 0.158, "formation_energy_eV_per_atom": -0.766, "structure_is_from": "the Materials Project"}], "energy_above_that_mixture_meV_per_atom": 55}, "notes_on_the_results": {"notes": ["No lower state came from starting with parallel or opposed spins. The first, coarse run had moments, which died in the relaxation."]}, "run_times": {"relaxation_and_ground_state": ["The learned potential PET-MAD, first guess at the structure, which DFT may not use (19 atoms): 17 s on 4 vCPUs (Intel Xeon).", "r²SCAN single point, 5 runs (19 atoms): from 16 s (4×4×4 k-mesh, light settings) to 55 s (4×4×4 k-mesh, spin-polarised, light settings) on 4 vCPUs (Intel Xeon), summing to 3.5 min.", "r²SCAN single point, 5 runs (spin-polarised, light settings): from 15 s to 52 s (both of those: 19 atoms, 4×4×4 k-mesh) on 16 vCPUs, summing to 3.0 min.", "r²SCAN relaxation, 3 runs (19 atoms): from 23 s (6×6×6 k-mesh, 2 steps) to 61 s (4×4×4 k-mesh, spin-polarised, 5 steps) on 16 vCPUs (Intel Xeon), summing to 2.0 min.", "r²SCAN single point with band energies (19 atoms, 5×5×5 k-mesh, bands at 35 k-points): 33 s on 16 vCPUs (Intel Xeon).", "r²SCAN single point with density of states (19 atoms, 32 k-points, 256-point k-mesh for the density of states): 20 s on 16 vCPUs (Intel Xeon).", "r²SCAN+SOC single point with density of states (19 atoms, 32 k-points, 256-point k-mesh for the density of states): 72 s on 16 vCPUs (Intel Xeon).", "Together these used 2.2 vCPU-hours."]}}